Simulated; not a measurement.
{"formula": "Zn4(P2S6)3", "space_group": "C2/m", "property": "point defect", "of": {"defect": "Br on S's site", "site": ["S", "8j", 0.0842, 0.3498, 0.3419]}, "method": {"name": "DD-RSH-CAM supercell at one k-point, with the atoms held where r²SCAN+rVV10 left them after a search in PBEsol, and corrected for its size", "program": "VASP 6.6.1, with our DFT code for the band gap and the permittivities, and pydefect 0.10.1 for the correction", "known_error": "Seventeen donors' levels were 0.19 eV from measured ones on average, but the six deeper than 0.1 eV were 0.4 off and the worst 1.7."}, "notes": ["Only the nearest neighbours are listed, so longer bonds may be left out.", "The remaining notes are on the crystal's structure and ground state.", "The gap in r²SCAN+rVV10 is typically 20 to 30% too narrow, by our tests."], "caution": "Some of these results are doubtful; see the notes after them.", "structure": {"cell": {"a": 18.169, "b": 10.608, "c": 6.531, "beta": 95.74}, "sites": [["Zn", "8j", 0.1255, 0.1738, 0.1751], ["P", "4i", 0.0241, 0, 0.8495], ["P", "4i", 0.2805, 0, 0.1228], ["P", "4i", 0.3751, 0, 0.7923], ["S", "4i", 0.0733, 0, 0.3441], ["S", "4i", 0.2583, 0, 0.7954], ["S", "4i", 0.3966, 0, 0.119], ["S", "8j", 0.0804, 0.1621, 0.829], ["S", "8j", 0.0842, 0.3498, 0.3419], ["S", "8j", 0.2474, 0.3383, 0.7469]], "relaxed_in": "r²SCAN+rVV10", "starting_structure": "a measured one from the Crystallography Open Database"}, "values": {"host_band_gap_eV": 3.52, "stable_charges": [1, 0, -1], "transition_levels": [{"charges": "+1/0", "above_valence_band_eV": 2.05, "below_conduction_band_eV": 1.47}, {"charges": "0/-1", "above_valence_band_eV": 2.13, "below_conduction_band_eV": 1.39}]}, "ground_state": {"method": "r²SCAN+rVV10", "program": "our DFT code", "energy_above_hull_meV_per_atom": 0, "magnetic_order": "none"}, "notes_on_the_results": {"notes": ["Charges from +1 to −1 were calculated, in a supercell of 56 atoms whose images lie 10.6 Å apart. There, at one mean-value k-point, away from Γ, VASP relaxed 14 defect structures with PBEsol, and then, with r²SCAN+rVV10, the best at each charge that the defect held. A relaxation stops, often at its first step in the second functional, once it is predicted to gain under 4 meV more in the first or 8 meV in the second, and that gain is counted. One that runs out of steps may have up to 50 meV left. The size correction (after Kumagai and Oba) uses a static permittivity of 4.8 to 7.5 by axis. Of three sites it is on the one that is lowest at a charge of +1, by 0.37 and 0.61 eV in PBEsol. Its other charges were started only there, and on another site its levels may differ. Of the six sites that S has, only three were calculated.", "VASP then ran DD-RSH-CAM on three of the defect's structures and on the perfect cell, with the atoms held. Those are the states that were stable in r²SCAN or might become so, and the hybrid hasn't tested any other charge. The valence-band top is the perfect cell's highest level, moved by r²SCAN's step from its k-point to the true top, and the gap of 3.5 eV is DD-RSH-CAM's by our DFT code. DD-RSH-CAM's share of exact exchange falls from 100% at short range to 21% at long range, which is the inverse of the crystal's electronic permittivity, and is half way between at 0.4 Å.", "As the Fermi level rises through the gap, the defect's charge goes from +1 to 0, then −1. (+1/0) lies 2.05 eV above the valence-band top and 1.47 eV below the conduction-band bottom. (0/−1) lies 2.13 eV above the valence-band top and 1.39 eV below the conduction-band bottom.", "Counting from the valence-band top, the study from r²SCAN+rVV10's energies, in HSE06's gap of 2.8 eV, has (+1/0) at 1.45 eV; (0/−1) at 1.73 eV. That puts (+1/0) 1.31 eV and (0/−1) 1.04 eV below HSE06's conduction-band bottom.", "At a charge of +1, it has 1 P at 2.26 Å and 1 Zn at 2.59 Å, where S had 1 P at 2.00 Å and 1 Zn at 2.32 Å. At a charge of 0, with one unpaired electron and 79% of the atoms' spin on one P, one Br and one S, it has 1 Zn at 2.43 Å and 1 P at 2.62 Å, where S had 1 P at 2.00 Å and 1 Zn at 2.32 Å, and lies 0.5 Å off the site. At a charge of −1, it has 1 Zn at 2.35 Å, where S had 1 P at 2.00 Å and 1 Zn at 2.32 Å (of which 1 P is now 3.01 Å away), and lies 1.0 Å off the site.", "The charge 0 is stable by only 0.04 eV, which is within this method's error, so it may not be stable at all."]}, "run_times": {"this_property": ["Our DFT code, r²SCAN DFPT permittivity and Born charges with their ground state (28 atoms, 30 k-points, further k-points of its own for the field's response): 62 s on 16 vCPUs (AMD EPYC).", "Our DFT code, RPA@r²SCAN dielectric matrix at one q-point with its ground state (28 atoms, 2 k-points, 2,612 empty bands, 100 eV screening cutoff): 3.3 min on 16 vCPUs (AMD EPYC).", "Our DFT code, DD-RSH-CAM single point (28 atoms, 30 k-points): 4.5 min on 32 vCPUs (AMD EPYC).", "Our DFT code, DD-RSH-CAM's screened stand-in single point with band energies (28 atoms, 30 k-points, bands at 2 k-points): 4.7 min on 32 vCPUs (AMD EPYC).", "Our DFT code, r²SCAN single point (28 atoms, 24 k-points): 19 s on 4 vCPUs (AMD EPYC).", "Our DFT code, r²SCAN single point (28 atoms, 64 k-points): 10 s on 16 vCPUs (AMD EPYC).", "Our DFT code, r²SCAN single point with band energies, 4 runs (28 atoms): from 8 s (24 k-points, bands at 11 k-points) to 14 s (24 k-points, bands at 47 k-points) on 16 vCPUs (AMD EPYC), summing to 44 s.", "Our DFT code, HSE06 single point with band energies (28 atoms, 30 k-points, bands at 2 k-points): 5.5 min on 32 vCPUs (AMD EPYC).", "Our DFT code, r²SCAN DFPT Γ-point phonons, permittivity and Born charges with their ground state (28 atoms, 30 k-points, further k-points of its own for the field's response): 2.6 min on 16 vCPUs (AMD EPYC).", "pydefect, finite-size charge corrections, 15 runs: 2 to 4 s each on 4 vCPUs (Intel Xeon), summing to 42 s.", "Its runs, timed or not, include those on the perfect crystal, and the semilocal search for the defect's structures."]}}